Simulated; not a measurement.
{"property": "binding energies and charge levels of a defect pair", "host": "α-Al₂O₃", "formula": "Al2O3", "space_group": "R-3c", "defect": "La on a site of Al next to La on a site of Al", "symbol": "La_Al–La_Al", "method": "The defects' values and the gaps are calculated by DFT, and not measured. The main ones are the hybrid HSE06's, with PBE0's and r²SCAN's beside them where those were obtained. The program is the DFT code, a plane-wave PAW code, at 420 eV, with one mean-value k-point in each supercell. In every functional the cell is held at r²SCAN's lattice, and the host's sites and the distances between them are r²SCAN's. At each charge r²SCAN relaxed many starts in the small cell (sites, bonds made or broken, spins and random moves), and the best of those in the main cell. HSE06 then relaxed the best few at the charges that might be stable, with further starts where a carrier might settle on one atom. PBE0, whose gap is wider, relaxed HSE06's lowest states again. Charged cells have Kumagai and Oba's correction (Phys. Rev. B 89, 195205), by our own code, with the static permittivity. Band edges are the perfect crystal's in the same functional, a hybrid's from a coarse mesh plus r²SCAN's change to a fine one, and they aren't shifted to the measured gap. As a check of the size, r²SCAN's lowest structures were relaxed again in the large cell. There is no spin–orbit coupling, dispersion term or vibrational energy. Each run's spin is collinear and fixed. Open shells with no net spin were tried only on dangling bonds in a covalent crystal, or where some moments had turned over by themselves. Holes on separate anions were mostly tried only with parallel spins, so their net spin is undecided.", "known_error": "Against 60 measured levels of pairs, most of them in Si and none a deep one in an oxide, this method's HSE06 missed by 0.09 eV on average and by at most 0.42, so close levels or spins may be in the wrong order, and 14 of the 60 came out metastable or at or beyond a band's edge. Against 18 measured binding energies HSE06 missed by 0.21 eV on average and by at most 0.74, nearly always binding too strongly. Other functionals' values weren't checked against measurements. Levels in wide-gap oxides and nitrides are probably less sure, since they move with the share of exact exchange. The large cell moved about 95% of r²SCAN's levels and bindings by 0.09 eV or less, though it tends to move a layered host's further. Searching 61 defects again, with three times the random moves, found a lower state in HSE06 for 5 of them, by 0.2 to 0.5 eV, and at 7 of 183 stable charges.", "definitions": "The two parts are nearest neighbours of their kinds of site, and an interstitial lies beside its partner or on an atom beside it. A binding energy is the separate parts' energy less the pair's, so it's positive where they attract. At a fixed charge the parts share it in the cheapest way that their counted states allow, which may leave a hole (h⁺) or an electron (e⁻) to the crystal. At a given Fermi level each has its own stable charge, and electrons come and go at that level. A neutral defect is the lowest of its neutral state and its charged ones with their carriers given to the crystal, at the band's edge or self-trapped. Each charge has the lowest sites, shape and spin that were found for it, so a level may join states on unlike sites. Levels are thermodynamic. Stable charges, structures and unlabelled values are HSE06's. A level at or just beyond an edge is of a localised state, and may lie inside the real gap, above all where HSE06's is too narrow. Another functional's values are for the same charges, from its own valence band, and may lie outside its own gap. They're left out where no such state was obtained in it, or its lowest isn't counted. A state isn't counted if a carrier has over 30% of its weight spread on the far half of the atoms, so shallow, hydrogen-like levels are missing, and such a donor or acceptor shows as charged across the gap. Nor is one in which the host breaks down at an extreme charge, by joining its anions with more holes than the parts bring or by further atoms leaving their sites, though most that have a milder charge's shape do count, as do most pairs with v_O at +2. Such states weren't searched in full. A state's energy is its cell's less the perfect cell's, with its electrons exchanged at the valence band's top and no reservoir for its atoms. Its nearest atoms are in Å from its middle. An atom's moment is the spin in its share of the cell, which can be a neighbour's dangling bond's. A small v is a vacancy.", "notes_with_values_in_HSE06_unless_they_name_another_method": ["Some of these results are doubtful; see the notes after them."], "band_gap_eV": {"HSE06": 8.11, "PBE0": 8.86, "r2SCAN": 7.14}, "binding_energies": {"at_fixed_charge": [{"reaction": "La_Al(+1) + La_Al(+1) → La_Al–La_Al(+2)", "binding_eV": {"HSE06": 0.26, "PBE0": 0.26, "r2SCAN": 0.17, "r2SCAN_in_the_large_cell": 0.29}}, {"reaction": "La_Al(0) + La_Al(+1) → La_Al–La_Al(+1)", "binding_eV": {"HSE06": 0.51, "PBE0": 0.51, "r2SCAN": 0.55, "r2SCAN_in_the_large_cell": 0.63}}, {"reaction": "La_Al(0) + La_Al(0) → La_Al–La_Al(0)", "binding_eV": {"HSE06": 0.22, "PBE0": 0.22, "r2SCAN": 0.25, "r2SCAN_in_the_large_cell": 0.33}}, {"reaction": "La_Al(0) + La_Al(0) + e⁻ → La_Al–La_Al(-1)", "binding_eV": {"HSE06": 0.29}}], "by_fermi_level_in_HSE06": [{"fermi_level": "the valence band's top", "reaction": "La_Al(+2) + La_Al(+2) + 2 e⁻ → La_Al–La_Al(+2)", "doubt": "Undecided, since in HSE06 it would move by +1.5 eV with the rearranged states that aren't counted.", "binding_eV": {"HSE06": -0.46}}, {"fermi_level": "mid-gap", "reaction": "La_Al(0) + La_Al(0) → La_Al–La_Al(0)", "binding_eV": {"HSE06": 0.22}}, {"fermi_level": "the conduction band's bottom", "reaction": "La_Al(0) + La_Al(0) + e⁻ → La_Al–La_Al(-1)", "binding_eV": {"HSE06": 0.29}}], "between_neutral_defects_in_HSE06": {"binding_eV": {"HSE06": 0.22}, "with_their_carriers_in_the_crystal": []}, "further_apart_in_r2SCAN": {"charge": 0, "about": "Some pairings beyond nearest neighbours, on the nearest pair's kinds of site, each relaxed once at its spin, with no search. A negative energy means that it's bound more strongly.", "pairings": [{"sites_apart_Å": 3.85, "energy_above_the_nearest_pair_eV": {"r2SCAN": 1.41}}]}}, "stable_charges_in_HSE06": [2, 1, 0, -1], "charge_transition_levels": [{"transition": "(+2/+1)", "above_valence_band_eV": {"HSE06": 0.53, "PBE0": 0.91, "r2SCAN": -0.09, "r2SCAN_in_the_large_cell": -0.05}, "below_conduction_band_in_HSE06_eV": 7.58}, {"transition": "(+1/0)", "above_valence_band_eV": {"HSE06": 1.07, "PBE0": 1.44, "r2SCAN": 0.6, "r2SCAN_in_the_large_cell": 0.58}, "below_conduction_band_in_HSE06_eV": 7.04}, {"transition": "(0/-1)", "above_valence_band_eV": {"HSE06": 8.04, "PBE0": 8.44, "r2SCAN": 7.15, "r2SCAN_in_the_large_cell": 7.16}, "below_conduction_band_in_HSE06_eV": 0.07}], "parts_alone": {"La_Al": {"stable_charges_in_HSE06": [2, 1, 0], "charge_transition_levels": [{"transition": "(+2/+1)", "above_valence_band_eV": {"HSE06": 0.36, "PBE0": 0.74, "r2SCAN": -0.15, "r2SCAN_in_the_large_cell": -0.14}, "below_conduction_band_in_HSE06_eV": 7.74}, {"transition": "(+1/0)", "above_valence_band_eV": {"HSE06": 0.78, "PBE0": 1.16, "r2SCAN": 0.3, "r2SCAN_in_the_large_cell": 0.28}, "below_conduction_band_in_HSE06_eV": 7.33}]}}, "states": [{"method": "HSE06", "charge": 4, "stable_for_fermi_levels_eV": null, "net_spin_μB": 2, "structure": "One La lies 0.66 Å from a 6-fold site of Al, with 10 O at 2.15 to 3.01 Å. One La lies 0.52 Å from a 6-fold site of Al, with 10 O at 2.21 to 3.02 Å. Those two atoms are 3.63 Å apart. Its largest moments, in μB, are -0.58 on O, 0.54 on O, 0.53 on O, 0.49 on O, 0.39 on O and 0.36 on O. With opposed moments it may be a broken-symmetry stand-in, in which case the true spin state and the gaps to other spins may differ.", "energy_eV": {"HSE06": -11428.404}, "of_which_Kumagai_Oba_correction_eV": 3.954}, {"method": "HSE06", "charge": 3, "stable_for_fermi_levels_eV": null, "net_spin_μB": 3, "structure": "One La lies 0.53 Å from a 6-fold site of Al, with 10 O at 2.14 to 2.99 Å. One La lies 0.66 Å from a 6-fold site of Al, with 10 O at 2.15 to 3.01 Å. Those two atoms are 3.60 Å apart. Its largest moments, in μB, are 0.58 on O, 0.54 on O, 0.45 on O, 0.43 on O, 0.33 on O and 0.32 on O.", "energy_eV": {"HSE06": -11428.528}, "of_which_Kumagai_Oba_correction_eV": 2.644}, {"method": "HSE06", "charge": 2, "stable_for_fermi_levels_eV": [0.0, 0.53], "net_spin_μB": 2, "structure": "One La lies 0.53 Å from a 6-fold site of Al, with 10 O at 2.15 to 3.00 Å. One La lies 0.67 Å from a 6-fold site of Al, with 10 O at 2.11 to 3.06 Å. Those two atoms are 3.55 Å apart. Its largest moments, in μB, are 0.59 on O, 0.54 on O, 0.36 on O and 0.31 on O.", "energy_eV": {"HSE06": -11428.53}, "of_which_Kumagai_Oba_correction_eV": 1.437, "nearest_atoms": ["La -0.02 1.35 1.15", "La 0.02 -1.35 -1.15", "O -0.95 -3.21 -1.35", "O 1.13 3.13 0.81", "O 2.16 -1.24 -1.39", "O -1.09 0.52 -1.20", "O 1.08 -0.55 0.86", "O -2.22 1.68 0.79", "O -0.69 0.07 3.09", "O -0.78 2.71 3.05", "O 1.55 1.45 3.05", "O -1.49 -1.20 0.91", "O 0.78 -2.70 0.98", "O -3.96 2.85 0.99"], "next_state_found": {"method": "HSE06", "higher_by_eV": {"HSE06": 0.06}, "net_spin_μB": 2, "structure": "One La lies 0.67 Å from a 6-fold site of Al, with 11 O at 2.11 to 3.08 Å. One La lies 0.53 Å from a 6-fold site of Al, with 10 O at 2.15 to 3.01 Å. Those two atoms are 3.55 Å apart. Its largest moments, in μB, are 0.58 on O, 0.54 on O, 0.36 on O and 0.31 on O."}}, {"method": "HSE06", "charge": 1, "stable_for_fermi_levels_eV": [0.53, 1.07], "net_spin_μB": 1, "structure": "One La lies 0.55 Å from a 6-fold site of Al, with 10 O at 2.15 to 3.01 Å. One La lies 0.67 Å from a 6-fold site of Al, with 10 O at 2.11 to 3.05 Å. Those two atoms are 3.53 Å apart. Its largest moments, in μB, are 0.49 on O and 0.39 on O.", "energy_eV": {"HSE06": -11428.001}, "of_which_Kumagai_Oba_correction_eV": 0.582, "nearest_atoms": ["La 1.15 0.68 -1.15", "La -1.15 -0.68 1.15", "O -2.28 -2.46 1.34", "O 2.43 -1.02 -0.84", "O 2.20 2.53 -0.82", "O -2.12 1.23 1.39", "O 1.00 -0.73 1.24", "O -1.03 0.64 -0.86", "O 0.42 -0.58 -3.10", "O 0.51 2.06 -3.08", "O 2.77 0.66 -3.06", "O -0.31 -1.91 -0.91", "O -2.71 -0.71 -0.98"]}, {"method": "HSE06", "charge": 0, "stable_for_fermi_levels_eV": [1.07, 8.04], "net_spin_μB": 0, "structure": "One La lies 0.54 Å from a 6-fold site of Al, with 10 O at 2.14 to 3.04 Å. One La lies 0.56 Å from a 6-fold site of Al, with 10 O at 2.13 to 3.04 Å. Those two atoms are 3.52 Å apart.", "energy_eV": {"HSE06": -11426.934}, "of_which_Kumagai_Oba_correction_eV": 0, "nearest_atoms": ["La 1.20 0.68 -1.09", "La -1.20 -0.68 1.09", "O -2.30 -2.47 1.39", "O -0.92 0.71 -0.84", "O -2.13 1.23 1.44", "O 2.21 2.55 -0.76", "O 2.43 -1.08 -0.79", "O 0.97 -0.76 1.30", "O 0.41 -0.60 -3.03", "O 0.51 2.05 -3.03", "O 2.77 0.64 -3.02", "O -0.30 -1.95 -0.86", "O -2.77 -0.81 -0.90"], "next_state_found": {"method": "HSE06", "higher_by_eV": {"HSE06": 0.16}, "net_spin_μB": 0, "structure": "One La lies 0.61 Å from a 6-fold site of Al, with 9 O at 2.13 to 2.83 Å. One La lies 0.61 Å from a 6-fold site of Al, with 9 O at 2.13 to 2.83 Å. Those two atoms are 3.24 Å apart."}}, {"method": "HSE06", "charge": -1, "stable_for_fermi_levels_eV": [8.04, 8.1], "net_spin_μB": 1, "structure": "One La lies 0.55 Å from a 6-fold site of Al, with 9 O at 2.17 to 3.02 Å. One La lies 0.41 Å from a 6-fold site of Al, with 10 O at 2.19 to 3.04 Å. Those two atoms are 3.29 Å apart. Its largest moments, in μB, are 0.30 on La, 0.25 on La and 0.10 on O.", "energy_eV": {"HSE06": -11418.896}, "of_which_Kumagai_Oba_correction_eV": -0.242, "nearest_atoms": ["La 1.12 0.65 -1.01", "La -1.12 -0.65 1.01", "O -1.04 0.75 -0.88", "O 2.17 2.53 -0.67", "O -2.16 1.21 1.51", "O 2.39 -1.10 -0.69", "O -2.30 -2.45 1.45", "O 1.00 -0.86 1.56", "O -0.37 -2.06 -0.85", "O 0.36 -0.65 -2.98", "O 0.47 2.03 -2.98", "O 2.74 0.59 -2.96", "O -2.82 -0.86 -0.87"], "next_state_found": {"method": "HSE06", "higher_by_eV": {"HSE06": 0.08}, "net_spin_μB": 1, "structure": "One La lies 0.54 Å from a 6-fold site of Al, with 9 O at 2.17 to 2.96 Å. One La lies 0.54 Å from a 6-fold site of Al, with 9 O at 2.17 to 2.96 Å. Those two atoms are 2.99 Å apart. Its largest moments, in μB, are 0.32 on La and 0.32 on La."}}, {"method": "HSE06", "charge": -2, "stable_for_fermi_levels_eV": null, "net_spin_μB": 0, "structure": "One La lies 0.41 Å from a 6-fold site of Al, with 9 O at 2.15 to 3.05 Å and 1 La at 2.72 Å. One La lies 0.35 Å from a 6-fold site of Al, with 7 O at 2.14 to 2.92 Å and 1 La at 2.72 Å. Those two atoms are 2.72 Å apart.", "energy_eV": {"HSE06": -11410.794}, "of_which_Kumagai_Oba_correction_eV": -0.119}, {"method": "HSE06", "charge": -3, "stable_for_fermi_levels_eV": null, "net_spin_μB": 1, "structure": "One La lies 0.44 Å from a 6-fold site of Al, with 9 O at 2.13 to 3.06 Å. One La lies 0.42 Å from a 6-fold site of Al, with 8 O at 2.18 to 3.04 Å and 1 Al at 2.69 Å. Those two atoms are 3.34 Å apart. Of the host's other atoms, these have drawn together: Al–Al from 3.85 to 2.46 Å. Of the host's other atoms, these have drawn apart: O–Al from 1.97 to 2.72 Å, O–Al from 1.97 to 3.05 Å and Al–O from 1.97 to 2.79 Å. Its largest moments, in μB, are 0.25 on Al, 0.20 on La and 0.17 on La.", "energy_eV": {"HSE06": -11402.197}, "of_which_Kumagai_Oba_correction_eV": 0.147}, {"method": "HSE06", "charge": -4, "stable_for_fermi_levels_eV": null, "net_spin_μB": 0, "structure": "One La lies 0.41 Å from a 6-fold site of Al, with 7 O at 2.15 to 3.06 Å, 1 La at 2.69 Å and 1 Al at 2.78 Å. One La lies 0.32 Å from a 6-fold site of Al, with 7 O at 2.15 to 3.03 Å and 1 La at 2.69 Å. Those two atoms are 2.69 Å apart. Of the host's other atoms, these have drawn together: Al–Al from 3.85 to 2.52 Å. Of the host's other atoms, these have drawn apart: Al–O from 1.97 to 2.69 Å, Al–O from 1.97 to 2.80 Å, Al–O from 1.97 to 2.97 Å and Al–O from 1.97 to 2.81 Å.", "energy_eV": {"HSE06": -11393.845}, "of_which_Kumagai_Oba_correction_eV": 0.908}], "search": {"charges_tried": [-4, -3, -2, -1, 0, 1, 2, 3, 4], "r2SCAN_relaxations_in_the_small_cell": 550, "r2SCAN_relaxations_in_the_main_cell": 69, "HSE06_relaxations": 40}, "host_crystal": {"lattice": "relaxed in r²SCAN", "primitive_cell_Å": ["-4.7587 0.0000 0.0000", "2.3794 -4.1212 0.0000", "-2.3794 1.3737 4.3315"], "atoms_Å": ["Al -4.7587 0.0000 1.9243", "Al 0.0000 -2.7474 2.4072", "Al -2.3794 -1.3737 0.2415", "Al -2.3794 -1.3737 4.0901", "O -3.3008 0.0000 3.2487", "O -1.4579 -2.7474 1.0829", "O -3.1083 -2.8586 3.2487", "O -1.6504 0.1112 1.0829", "O -0.7289 -1.2626 3.2487", "O -4.0298 -1.4849 1.0829"], "static_permittivity_in_r2SCAN_xx_yy_zz": [9.3, 9.3, 11.3], "supercells": {"small": {"atoms": 80, "nearest_image_Å": 9.5}, "main": {"atoms": 190, "nearest_image_Å": 12.7, "matrix": [[-2, -3, -1], [0, 2, -1], [3, 0, -1]], "k_point": [0.23, -0.23, -0.25]}, "large": {"atoms": 380, "nearest_image_Å": 16.1}}}, "notes_on_the_results": {"notes_with_values_in_HSE06_unless_they_name_another_method": ["La_Al–La_Al(+4) has a state in which atoms of the host have joined or left their sites to take the further holes, which isn't counted. It would lie under the less positive charges for a Fermi level below 0.66 eV."]}, "run_times": ["search of many r²SCAN relaxations, four at a time, in the small cell, 10 runs (80 atoms): 473 to 1,371 s each on 16 vCPUs (AMD EPYC).", "r²SCAN relaxation, in the main cell, 71 runs: 32 to 375 s each on 8 vCPUs (AMD EPYC, Intel Xeon).", "HSE06 band edges, in the primitive cell (10 atoms): 9 s on 32 vCPUs (AMD EPYC).", "r²SCAN band edges, in the primitive cell, 2 runs (10 atoms): 8 to 29 s each on 32 vCPUs (AMD EPYC).", "HSE06 relaxation, in the main cell, 41 runs: 5 to 20 s each on one H100.", "r²SCAN relaxation, in the large cell: 32 s on 32 vCPUs (AMD EPYC).", "r²SCAN relaxation, in the large cell, 7 runs: 5 to 10 s each on one H100.", "PBE0 relaxation, in the main cell, 8 runs: 5 to 12 s each on one H100.", "PBE0 band edges, in the primitive cell (10 atoms): 10 s on 32 vCPUs (AMD EPYC)."]}